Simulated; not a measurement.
{"series": "Capture at the levels of Pt_Cd in zinc-blende CdTe", "what_changes": "the charge", "about": "These values are gathered from the members' own records, and the series may have further members that aren't given here. A pair of members is compared in the methods that have both. The methods disagree on it if two put it in opposite orders, each by more than any stated margin, and it's otherwise too close to tell if one is within that margin. Signs are counted likewise. A percentage is null where the mean size is within the margin. Agreement between methods doesn't show that they're right.", "quantities": [{"quantity": "the level above the valence band, in eV", "methods_and_checks": ["DFT, in supercells of 120 to 224 sites, with the screened hybrid HSE06, r²SCAN with 1/ε∞ of exact exchange (DD-r²SCAN), the middle-range hybrid HISS and plain r²SCAN. Each has its own band edges and its own curves, along the line between the two charges' minima. A small v is a vacancy. HSE06's levels passed their lab check, missing 55 measured ones, mostly in Si, Ge and GaN, by 0.13 eV on average (10% of the gap), while HISS's and r²SCAN's failed it. HSE06's differences within a host missed by 0.14 eV, nearly their own mean size, its only three in oxides were about 0.4 eV too shallow, and no gate oxide or silicon nitride was checked."], "members": [{"member": "(+1/0)", "note": "Its own record has further notes.", "HSE06": 0.32, "DD-r²SCAN": 0.45, "HISS": 0.34, "r²SCAN": 0.23}, {"member": "(0/-1)", "note": "Its own record has further notes.", "DD-r²SCAN": 1.17, "HISS": 1.12, "r²SCAN": 0.85}]}, {"quantity": "the mean of the two charges' relaxation energies, in eV", "methods_and_checks": ["DFT, in supercells of 120 to 224 sites, with the screened hybrid HSE06, r²SCAN with 1/ε∞ of exact exchange (DD-r²SCAN), the middle-range hybrid HISS and plain r²SCAN. Each has its own band edges and its own curves, along the line between the two charges' minima. A small v is a vacancy. These missed their lab check: 20 in HSE06, mostly in GaN, were too large by 0.17 eV on average (53% of their mean), as an offset and not a factor, though changes within a host were good to 28%."], "members": [{"member": "(+1/0)", "note": "Its own record has further notes.", "HSE06": 0.25, "DD-r²SCAN": 0.26, "HISS": 0.28, "r²SCAN": 0.21}, {"member": "(0/-1)", "note": "Its own record has further notes.", "HSE06": 0.22, "DD-r²SCAN": 0.22, "HISS": 0.23, "r²SCAN": 0.19}], "agreement": {"margin": 0.03, "all methods": {"on_each_member's_sign": {"agree": 2, "disagree": 0}, "on_each_pair's_order": {"agree": 0, "disagree": 0}}, "DD-r²SCAN against HSE06": {"on_each_member's_sign": {"agree": 2, "disagree": 0}, "on_each_pair's_order": {"agree": 0, "disagree": 0}, "mean_difference": 0.005, "mean_absolute_difference_as_percent_of_the_mean_size": 2.1, "mean_absolute_difference_in_changes_between_members_as_percent_of_their_mean_size": null}, "HISS against HSE06": {"on_each_member's_sign": {"agree": 2, "disagree": 0}, "on_each_pair's_order": {"agree": 0, "disagree": 0}, "mean_difference": 0.02, "mean_absolute_difference_as_percent_of_the_mean_size": 8.5, "mean_absolute_difference_in_changes_between_members_as_percent_of_their_mean_size": null}, "r²SCAN against HSE06": {"on_each_member's_sign": {"agree": 2, "disagree": 0}, "on_each_pair's_order": {"agree": 0, "disagree": 0}, "mean_difference": -0.035, "mean_absolute_difference_as_percent_of_the_mean_size": 14.9, "mean_absolute_difference_in_changes_between_members_as_percent_of_their_mean_size": null}}}, {"quantity": "the classical barrier to capturing a hole, in eV, where the level is in the gap and the curves give one under 2.5", "methods_and_checks": ["DFT, in supercells of 120 to 224 sites, with the screened hybrid HSE06, r²SCAN with 1/ε∞ of exact exchange (DD-r²SCAN), the middle-range hybrid HISS and plain r²SCAN. Each has its own band edges and its own curves, along the line between the two charges' minima. A small v is a vacancy. These missed their lab check: half of 16 in HSE06 were 0.12 to 2.3 eV where the measured activation energy is under 0.09, so a high one doesn't show that the real capture is slow."], "members": [{"member": "(+1/0)", "note": "Its own record has further notes. HSE06's, DD-r²SCAN's, HISS's and r²SCAN's rest on an extended curve.", "HSE06": 0.01, "DD-r²SCAN": 0.04, "HISS": 0.0, "r²SCAN": 0.0}, {"member": "(0/-1)", "note": "Its own record has further notes. HSE06's is 0.7 to 1.1, by where the extension begins. DD-r²SCAN's, HISS's and r²SCAN's rest on an extended curve. In HSE06 the range of the hole's barrier includes an extension from a point at which two orbitals seem to mix, which tends to be too high."}]}]}